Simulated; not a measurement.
{"formula": "PbTe", "space_group": "Fm-3m", "property": "the optical frequencies, with the atoms that move in each", "method": {"name": "lattice dynamics at Γ, starting from the crystal as relaxed in PBE+D3", "program": "our DFT code", "run_in": "PBE+D3", "as_run": ["Our DFT code calculated the vibrations at Γ by perturbation theory in PBE+D3, for the relaxed crystal."], "in_general": "The harmonic frequencies at the zone centre of the primitive cell are calculated in the ground state's own method and magnetic order, for a metal or an insulator. They leave out the longitudinal shift, anharmonicity and the rest of the zone, so they can't show that a crystal is stable. Against 15 or more crystals' measurements, r²SCAN's and HSE06's highest frequency was typically 2 or 3% off, more if soft. Our DFT code gives the force constants, or VASP the forces on displaced atoms, from which our own scripts take them. The scripts impose the crystal's symmetry and the acoustic sum rule, and find the modes."}, "notes": ["Our DFT code calculated the vibrations at Γ by perturbation theory in PBE+D3, for the relaxed crystal."], "structure": {"cell": {"a": 6.47}, "sites": [["Pb", "4a", 0, 0, 0], ["Te", "4b", 0.5, 0.5, 0.5]], "relaxed_in": "PBE+D3", "starting_structure": "a measured one from the Crystallography Open Database"}, "values": {"lowest_optical_vibration_at_Γ_in_cm⁻¹": 47, "highest_vibration_at_Γ_without_the_longitudinal_shift_in_cm⁻¹": 47}, "notes_on_the_results": {"notes": ["Optical vibrations at Γ in cm⁻¹: 47 (×3). Its kinetic energy is 62% Te and 38% Pb. In a polar crystal these are the transverse frequencies.", "Each element's frequency in cm⁻¹, if one of its atoms moved in every primitive cell, all in step, with the other atoms held, as a root mean square over sites and directions: Pb 29 and Te 37. The root mean square of all the frequencies at Γ, with the three acoustic ones as zero, is 33 cm⁻¹."]}, "run_times": {"this_calculation": ["Our DFT code, PBE+D3 DFPT Γ-point phonons with their ground state, 2 runs (2 atoms): 6 s (8×8×8 k-mesh) and 14 s (13×13×13 k-mesh) on 4 vCPUs (Intel Xeon)."]}}